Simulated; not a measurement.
{"material": "amorphous Zr₈₁Ti₁₉ oxide", "nominal_atomic_percent": {"O": 66.67, "Ti": 6.33, "Zr": 27.0}, "how_its_cells_were_made": "The learned potential PET-MAD-S 1.6 cooled 6 melts of about 100 atoms (starting temperature 3300 to 3800 K) at 73 to 740 K/ps, with its pressure corrected to DFT's, to 45% of their starting temperature, and then to 300 K in a few ps. VASP, in r²SCAN+rVV10 without spin, then relaxed each glass's atoms and volume at 0 K. Springs kept the hot anions from pairing. So fast a quench leaves more disorder than a real glass has, and the composition may really crystallise or unmix.", "cell": "Number 5 of 6. One cell's values scatter about the glass's.", "atoms_in_the_cell": {"O": 68, "Ti": 7, "Zr": 27}, "structure": {"method": "A learned potential's quench, last relaxed in r²SCAN+rVV10 by our DFT code.", "cubic_cell_side_angstrom": 10.701, "positions_angstrom": {"O": [[0.48, 5.47, 6.28], [1.56, 7.2, 9.36], [3.58, 3.74, 4.15], [2.98, 10.14, 5.77], [5.7, 3.61, 6.13], [7.37, 0.58, 9.92], [7.49, 1.54, 6.56], [4.53, 3.33, 1.01], [0.8, 5.59, 0.75], [3.81, 7.78, 7.73], [6.88, 0.11, 4.11], [8.36, 9.04, 3.04], [3.1, 5.14, 6.82], [8.9, 6.46, 5.94], [4.64, 6.53, 10.29], [5.0, 5.79, 4.23], [7.03, 5.1, 1.73], [8.58, 9.72, 8.52], [0.92, 8.1, 0.99], [9.03, 7.3, 0.89], [10.59, 0.65, 9.44], [1.77, 1.92, 4.25], [2.34, 2.05, 10.0], [10.55, 3.54, 3.55], [5.65, 9.74, 6.49], [6.39, 3.08, 10.09], [3.65, 0.59, 2.49], [0.42, 8.12, 7.05], [7.06, 4.1, 4.04], [5.56, 1.18, 8.16], [1.34, 10.69, 0.93], [4.5, 1.49, 5.08], [8.67, 2.81, 8.72], [2.11, 10.5, 8.4], [7.99, 1.87, 1.47], [7.71, 7.36, 8.96], [2.54, 7.62, 5.53], [4.79, 8.46, 4.42], [6.42, 10.43, 1.49], [4.3, 3.2, 8.38], [3.14, 8.85, 10.43], [10.11, 8.46, 9.61], [8.19, 9.16, 6.21], [9.22, 10.2, 0.93], [1.44, 5.91, 3.83], [6.11, 7.18, 6.49], [9.99, 0.31, 3.19], [1.8, 2.81, 1.58], [8.48, 2.09, 3.9], [3.33, 5.39, 2.15], [4.3, 0.59, 0.01], [6.56, 7.88, 1.15], [6.0, 5.15, 8.5], [5.84, 2.35, 2.81], [9.28, 5.7, 3.16], [0.2, 0.24, 6.08], [2.51, 1.96, 7.1], [2.71, 4.89, 10.03], [3.76, 7.91, 1.97], [1.59, 9.8, 3.57], [10.56, 8.03, 4.19], [9.96, 5.88, 8.89], [5.92, 9.07, 9.58], [7.18, 6.99, 3.93], [10.35, 2.7, 6.37], [0.52, 3.37, 8.64], [9.87, 3.34, 0.7], [7.93, 4.34, 6.83]], "Ti": [[10.44, 6.78, 10.45], [2.64, 1.21, 1.03], [8.09, 0.18, 2.65], [3.12, 0.66, 4.23], [4.17, 8.75, 6.15], [10.34, 6.25, 4.58], [7.68, 6.81, 2.12]], "Zr": [[10.41, 1.74, 4.62], [3.7, 3.39, 6.25], [9.04, 1.64, 10.33], [6.87, 5.58, 5.52], [1.97, 6.64, 7.37], [3.46, 6.91, 3.7], [6.91, 8.85, 4.73], [4.9, 9.17, 0.71], [4.69, 4.43, 9.96], [9.13, 7.93, 7.6], [3.67, 1.17, 8.7], [5.96, 1.69, 0.82], [6.54, 2.11, 4.79], [7.99, 9.06, 10.42], [2.7, 6.79, 0.43], [1.1, 9.24, 5.45], [6.71, 3.12, 8.03], [1.87, 4.02, 3.2], [8.73, 3.7, 2.53], [10.63, 9.25, 2.39], [0.67, 1.45, 7.76], [7.06, 10.62, 7.65], [5.72, 7.16, 8.57], [1.1, 3.73, 10.52], [9.82, 4.4, 7.44], [1.22, 9.47, 9.92], [5.21, 4.3, 2.76]]}}, "density": {"method": "The volume that VASP's r²SCAN+rVV10 gave after the learned potential's quench.", "known_error": "It was 4% from the measured density (root mean square) in 45 oxide glasses and dense films.", "g_per_cm3": 5.27}, "thermal_conductivity": {"method": "Calculated by the harmonic theory of Allen and Feldman, in r²SCAN+rVV10 without spin, by our plane-wave PAW DFT code. That relaxed the cell's atoms again at its volume, to 0.003 eV/Å, and found its force constants by perturbation theory, at 500 eV and Γ. They were interpolated to 4×4×4 wavevectors, with the long-ranged forces of the Born charges. A mode's diffusivity sums its couplings to the others by the heat flux, and we gave that sum's delta function a Gaussian's standard deviation of 1.1 meV, which is four spacings of the lower half of the modes. The modes have Bose–Einstein statistics, and the structure is frozen at every temperature. Anharmonicity, the long free paths of sound waves, any electrons' heat and a film's interfaces are left out.", "known_error": "It usually reads low, and it failed its check on films. For about 55 bulk oxide glasses at room temperature, it gave a median 0.8 of the measured value, and 0.65 to 1.1 for eight in ten. About a quarter of those were measured as diffusivities, which we multiplied by our own heat capacities. For 19 oxide and nitride films the median was 0.8 too, but that range was 0.5 to 1.6, and it predicted the changes between one laboratory's films no better than assuming none. In–Zn and In–Ga–Zn oxides read 0.45 to 0.75, and no oxide of Hf or Zr could be checked. Other temperatures are nearly unchecked, and the cold values can be much lower still, as Si₃N₄'s was at 100 K.", "at_300_k_w_per_m_k": 1.11, "along_x_y_and_z_at_300_k_w_per_m_k": [1.19, 1.08, 1.06], "by_temperature_w_per_m_k": {"100 K": 0.526, "150 K": 0.755, "200 K": 0.917, "250 K": 1.03, "300 K": 1.11, "400 K": 1.21, "500 K": 1.26, "600 K": 1.29}}, "dielectric_response": {"method": "Perturbation theory in r²SCAN+rVV10 by our DFT code, on a shifted 2×2×2 mesh, with the ions' part from the harmonic modes at Γ. One soft mode can dominate that part in a cell.", "known_error": "These weren't themselves checked against measurements. In 356 oxide cells both constants were a median 2% above those of a method in VASP, whose static constant erred by about 25% against measured oxides. That one was 1.6 to 1.8 times too high for five of nine films with much La or Zr, and only 0.4 to 0.6 of the four highest measured constants, those of Nb₂O₅, SrTa₂O₆, LaLuO₃ and a bismuth borate.", "electronic_dielectric_constant": 4.99, "static_dielectric_constant": 27.5, "mean_born_charges_e": {"O": -2.61, "Ti": 4.98, "Zr": 5.29}}, "notes_on_the_results": {"remarks": ["2 of the 6 melts showed Bragg peaks at first, and ended amorphous only when cooled again, faster."]}, "run_times": ["r²SCAN+rVV10 relaxation, perturbation theory with a field and Allen–Feldman sums in our DFT code (102 atoms): 581 s on 16 vCPUs (AMD EPYC)."]}